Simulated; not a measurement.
{"formula": "RbI", "space_group": "Fm-3m", "property": "an insulator's quasiparticle gap, as photoemission measures it", "method": {"name": "a repeat of G₀W₀, starting from the crystal as relaxed in r²SCAN+rVV10", "program": "VASP 6.6.1", "settings": {"start": "r²SCAN"}, "as_run": ["G₀W₀ was repeated only on a coarser k-mesh and with the smaller bases, with no estimate of the repeat's own error. The corrections for finer meshes and for the largest basis are our DFT code's in both results, and are unchecked."], "by_quantity": ["band gap, least direct gap: G₀W₀ from r²SCAN"], "the_first_calculation_in_general": "One step of many-body perturbation theory corrects a starting functional's band edges for screened exchange and correlation. Excitons, phonons and spin–orbit coupling, which usually lower absorption edges, are left out. Started from r²SCAN it averaged 0.1 eV above 24 simple solids' measured gaps, and started from HSE06 0.3, scattering by 0.2. From r²SCAN, shallow filled d levels left gaps too narrow, by 1.4 eV in CuCl and 0.5 in ZnO, probably partly because our basis is incomplete. Our DFT code calculates the quasiparticle levels. Our own scripts extrapolate them in plane waves and k-points, interpolate the corrections onto the crystal's denser bands, and for heavy atoms may estimate spin–orbit coupling from its effect in r²SCAN."}, "notes": ["VASP repeated G₀W₀ from r²SCAN on the ground state's structure, with its own PAW files, on 27 k-points. VASP also repeated the runs that extrapolate the basis, up to a cutoff of 260 eV in the screening, on a coarse mesh. The corrections for finer meshes and higher cutoffs are our DFT code's."], "caution": "Some of these results are doubtful; see the notes after them.", "structure": {"cell": {"a": 7.303}, "sites": [["Rb", "4a", 0, 0, 0], ["I", "4b", 0.5, 0.5, 0.5]], "relaxed_in": "r²SCAN+rVV10", "starting_structure": "a measured one from the Crystallography Open Database"}, "values": {"band_gap_by_G₀W₀_from_r²SCAN_in_eV": 6.53, "least_direct_gap_by_G₀W₀_from_r²SCAN_in_eV": 6.53, "excess_of_the_least_direct_gap_over_the_band_gap_by_G₀W₀_from_r²SCAN_in_eV": 0}, "notes_on_the_results": {"notes": ["Band gap by G₀W₀: 6.53 eV with VASP's runs in place of those of our DFT code, against 6.51 from our DFT code alone.", "G₀W₀ was repeated only on a coarser k-mesh and with the smaller bases, with no estimate of the repeat's own error. The corrections for finer meshes and for the largest basis are our DFT code's in both results, and are unchecked."]}, "run_times": {"this_calculation": ["VASP, G₀W₀@r²SCAN quasiparticle energies with their ground state, 4 runs (2 atoms): from 43 s (2×2×2 k-mesh, 240 bands, 100 eV screening cutoff) to 2.6 min (2×2×2 k-mesh, 944 bands, 260 eV screening cutoff) on 16 vCPUs, summing to 5.2 min."]}}